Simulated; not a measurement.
{"material": "Si₀.₇₅Ge₀.₁₅₆₂₅Sn₀.₀₉₃₇₅/Si₀.₄₆₈₇₅Ge₀.₅₃₁₂₅ on Si₀.₇₅Ge₀.₂₅(110)", "family": "junctions of silicon, germanium and tin", "design": {"substrate": "Si0.75Ge0.25", "face": "110", "first": "Si0.75Ge0.15625Sn0.09375", "second": "Si0.46875Ge0.53125"}, "junction": "Si₀.₇₅Ge₀.₁₅₆₂₅Sn₀.₀₉₃₇₅/Si₀.₄₆₈₇₅Ge₀.₅₃₁₂₅ on Si₀.₇₅Ge₀.₂₅(110)", "substrate": "Si0.75Ge0.25", "face": "110", "method": "VASP. Each layer is strained to the substrate's lattice and relaxed in r²SCAN+rVV10. Its band edges are HSE06's, plus the shift that spin–orbit coupling gives the valence edge in r²SCAN. A superlattice of the two, relaxed in r²SCAN, lines them up. An alloy's conduction edge is the centre of its lowest unfolded valley. Its valence edge comes from the centre of its cell's three top levels, split again by the standard three-band formula, with its parents' calculated splitting under this strain and the cell's own strength of spin–orbit coupling.", "check_against_measurements": {"summary": "Against 19 measured junctions on (001), the barrier for holes missed by 0.10 eV on average, which passed narrowly. Most were measured by only one laboratory each, 17 have pure silicon as one side, and only three differ in tin, by up to 10%. The four barriers for electrons all join silicon to alloys with at most 35% germanium, so those in germanium-rich or tin alloys are unchecked, as are junctions of germanium with its tin alloys, the (110) face and the gaps.", "properties": {"barrier for holes": {"bar": "met", "least_change_taken_as_resolved": "0.2 eV"}, "barrier for electrons": {"bar": "missed, with only four measured junctions against the six needed, though those were 0.05 eV off on average", "least_change_taken_as_resolved": "0.2 eV"}}}, "limits": "The atoms are at rest and the interfaces abrupt. Each layer is taken as coherent and uniform, whether or not it could be grown so. This method's gaps are mostly too small, by up to about 0.3 eV in cubic III–V compounds, 0.5 in cubic II–VI ones and 0.9 in ZnO, so it can close a narrow gap that is really open. Against the centre of the top levels in cells of 256 atoms, in r²SCAN without spin–orbit coupling, an alloy's valence edge was mostly within 0.04 eV, but up to 0.12 too low in alloys of very unlike anions, whose highest, partly localised level lay up to 0.18 above it. The small cell also mixes the valleys, so the conduction edge can lie 0.3 eV above the cell's lowest level, and is then uncertain by about 0.1.", "definition": "A barrier is the step in energy that a carrier meets in passing from the first layer into the second, as the mean of the superlattice's two interfaces. For electrons it is the second layer's conduction edge less the first's, and for holes the first layer's valence edge less the second's.", "barriers_eV": {"HSE06": {"electrons": 0.213, "holes": 0.002}, "HSE06 with spin–orbit coupling": {"electrons": 0.213, "holes": 0.0}}, "alignment_as_calculated": "of type I, with both carriers in the first layer, though its smaller barrier is near enough to zero for the method's error to change the type", "first_layer": {"material": "Si0.75Ge0.15625Sn0.09375", "cell": "one special quasirandom structure of 32 atoms", "unstrained_a_by_Vegards_law_A": 5.569, "mean_strain_in_plane_percent": -1.49, "strain_along_growth_axis_percent": 0.66, "mean_tensile_stress_in_plane_GPa": -2.8, "mean_bond_lengths_A": {"Ge–Ge": 2.431, "Ge–Sn": 2.56, "Si–Ge": 2.391, "Si–Si": 2.354, "Si–Sn": 2.513, "Sn–Sn": 2.676}, "band_gap_eV": {"HSE06": 0.671, "HSE06 with spin–orbit coupling": 0.622}, "HSE06_valleys_above_conduction_edge_eV": {"Δ": [0.21, 0.2, 0.0], "X": [0.28, 0.25, 0.02], "L": [1.04, 0.99, 0.78, 0.79], "Γ": [1.89]}, "splitting_of_top_two_valence_bands_from_its_parents_under_this_strain_eV": 0.091, "small_cells_own_highest_level_above_the_valence_edge_eV": 0.072, "structure_before_relaxing": {"cell_A": [[7.758, 0.0, 0.0], [0.0, 10.972, 0.0], [0.0, 0.0, 7.947]], "symbols": ["Ge", "Si", "Si", "Si", "Si", "Si", "Si", "Si", "Si", "Si", "Si", "Ge", "Si", "Si", "Si", "Si", "Si", "Ge", "Si", "Si", "Si", "Sn", "Sn", "Si", "Si", "Ge", "Ge", "Si", "Si", "Si", "Si", "Sn"], "positions_A": [[0.0, 0.0, 0.993], [0.0, 1.372, 2.98], [1.94, 2.743, 2.98], [1.94, 4.114, 0.993], [0.0, 0.0, 4.967], [0.0, 1.372, 6.954], [1.94, 2.743, 6.954], [1.94, 4.114, 4.967], [0.0, 5.486, 0.993], [0.0, 6.858, 2.98], [1.94, 8.229, 2.98], [1.94, 9.6, 0.993], [0.0, 5.486, 4.967], [0.0, 6.858, 6.954], [1.94, 8.229, 6.954], [1.94, 9.6, 4.967], [3.879, 0.0, 0.993], [3.879, 1.372, 2.98], [5.819, 2.743, 2.98], [5.819, 4.114, 0.993], [3.879, 0.0, 4.967], [3.879, 1.372, 6.954], [5.819, 2.743, 6.954], [5.819, 4.114, 4.967], [3.879, 5.486, 0.993], [3.879, 6.858, 2.98], [5.819, 8.229, 2.98], [5.819, 9.6, 0.993], [3.879, 5.486, 4.967], [3.879, 6.858, 6.954], [5.819, 8.229, 6.954], [5.819, 9.6, 4.967]]}, "structure_after_relaxing": {"cell_A": [[7.758, 0.0, 0.0], [0.0, 10.972, 0.0], [0.0, 0.0, 7.928]], "symbols": ["Ge", "Si", "Si", "Si", "Si", "Si", "Si", "Si", "Si", "Si", "Si", "Ge", "Si", "Si", "Si", "Si", "Si", "Ge", "Si", "Si", "Si", "Sn", "Sn", "Si", "Si", "Ge", "Ge", "Si", "Si", "Si", "Si", "Sn"], "positions_A": [[0.005, 0.017, 1.0], [0.021, 1.426, 2.98], [1.918, 2.805, 2.954], [1.914, 4.127, 0.999], [0.141, 0.099, 4.94], [0.137, 1.336, 6.925], [1.839, 2.876, 6.948], [1.918, 4.137, 4.944], [0.039, 5.516, 1.02], [0.057, 6.813, 2.961], [1.89, 8.209, 3.001], [1.939, 9.513, 1.022], [0.014, 5.537, 4.929], [0.012, 6.819, 6.955], [1.937, 8.203, 6.913], [1.906, 9.544, 4.924], [3.892, -0.123, 1.101], [3.863, 1.4, 2.947], [5.842, 2.786, 2.979], [5.834, 4.23, 1.119], [3.745, -0.04, 4.827], [3.757, 1.282, 6.951], [5.919, 2.858, 6.928], [5.829, 4.236, 4.824], [3.836, 5.474, 0.988], [3.813, 6.825, 2.966], [5.863, 8.126, 2.869], [5.831, 9.555, 0.986], [3.858, 5.495, 4.964], [3.862, 6.812, 6.952], [5.816, 8.129, 7.052], [5.854, 9.585, 4.973]]}}, "second_layer": {"material": "Si0.46875Ge0.53125", "cell": "one special quasirandom structure of 32 atoms", "unstrained_a_by_Vegards_law_A": 5.548, "mean_strain_in_plane_percent": -1.12, "strain_along_growth_axis_percent": 0.3, "mean_tensile_stress_in_plane_GPa": -2.0, "mean_bond_lengths_A": {"Ge–Ge": 2.425, "Si–Ge": 2.383, "Si–Si": 2.348}, "band_gap_eV": {"HSE06": 0.887, "HSE06 with spin–orbit coupling": 0.836}, "HSE06_valleys_above_conduction_edge_eV": {"Δ": [0.12, 0.12, 0.0], "X": [0.24, 0.23, 0.07], "L": [0.64, 0.64, 0.47, 0.48], "Γ": [1.6]}, "splitting_of_top_two_valence_bands_from_its_parents_under_this_strain_eV": 0.074, "small_cells_own_highest_level_above_the_valence_edge_eV": -0.008, "structure_before_relaxing": {"cell_A": [[7.758, 0.0, 0.0], [0.0, 10.972, 0.0], [0.0, 0.0, 7.899]], "symbols": ["Ge", "Ge", "Ge", "Ge", "Ge", "Si", "Si", "Si", "Si", "Si", "Si", "Ge", "Si", "Ge", "Si", "Si", "Ge", "Si", "Ge", "Ge", "Ge", "Ge", "Ge", "Si", "Si", "Ge", "Ge", "Ge", "Si", "Si", "Ge", "Si"], "positions_A": [[0.0, 0.0, 0.987], [0.0, 1.372, 2.962], [1.94, 2.743, 2.962], [1.94, 4.114, 0.987], [0.0, 0.0, 4.937], [0.0, 1.372, 6.912], [1.94, 2.743, 6.912], [1.94, 4.114, 4.937], [0.0, 5.486, 0.987], [0.0, 6.858, 2.962], [1.94, 8.229, 2.962], [1.94, 9.6, 0.987], [0.0, 5.486, 4.937], [0.0, 6.858, 6.912], [1.94, 8.229, 6.912], [1.94, 9.6, 4.937], [3.879, 0.0, 0.987], [3.879, 1.372, 2.962], [5.819, 2.743, 2.962], [5.819, 4.114, 0.987], [3.879, 0.0, 4.937], [3.879, 1.372, 6.912], [5.819, 2.743, 6.912], [5.819, 4.114, 4.937], [3.879, 5.486, 0.987], [3.879, 6.858, 2.962], [5.819, 8.229, 2.962], [5.819, 9.6, 0.987], [3.879, 5.486, 4.937], [3.879, 6.858, 6.912], [5.819, 8.229, 6.912], [5.819, 9.6, 4.937]]}, "structure_after_relaxing": {"cell_A": [[7.758, 0.0, 0.0], [0.0, 10.972, 0.0], [0.0, 0.0, 7.87]], "symbols": ["Ge", "Ge", "Ge", "Ge", "Ge", "Si", "Si", "Si", "Si", "Si", "Si", "Ge", "Si", "Ge", "Si", "Si", "Ge", "Si", "Ge", "Ge", "Ge", "Ge", "Ge", "Si", "Si", "Ge", "Ge", "Ge", "Si", "Si", "Ge", "Si"], "positions_A": [[0.014, 0.028, 0.948], [0.004, 1.371, 2.965], [1.968, 2.772, 2.982], [1.938, 4.13, 0.957], [0.012, -0.029, 4.953], [0.029, 1.394, 6.868], [1.912, 2.77, 6.856], [1.938, 4.13, 4.943], [0.012, 5.522, 1.008], [0.03, 6.826, 2.966], [1.913, 8.211, 2.98], [1.94, 9.54, 0.984], [0.01, 5.471, 4.895], [0.025, 6.831, 6.873], [1.966, 8.211, 6.857], [1.94, 9.543, 4.919], [3.867, 0.029, 1.01], [3.874, 1.373, 2.967], [5.788, 2.772, 2.982], [5.818, 4.164, 0.984], [3.869, -0.029, 4.891], [3.851, 1.393, 6.869], [5.849, 2.772, 6.856], [5.818, 4.161, 4.92], [3.867, 5.522, 0.953], [3.85, 6.825, 2.966], [5.849, 8.211, 2.981], [5.819, 9.591, 0.98], [3.868, 5.471, 4.951], [3.853, 6.831, 6.872], [5.788, 8.212, 6.856], [5.819, 9.589, 4.922]]}}, "superlattice_before_relaxing": {"cell_A": [[7.758, 0.0, 0.0], [0.0, 10.972, 0.0], [0.0, 0.0, 31.595]], "symbols": ["Ge", "Si", "Si", "Si", "Si", "Si", "Si", "Si", "Si", "Si", "Si", "Ge", "Si", "Si", "Si", "Si", "Si", "Ge", "Si", "Si", "Si", "Sn", "Sn", "Si", "Si", "Ge", "Ge", "Si", "Si", "Si", "Si", "Sn", "Ge", "Si", "Si", "Si", "Si", "Si", "Si", "Si", "Si", "Si", "Si", "Ge", "Si", "Si", "Si", "Si", "Si", "Ge", "Si", "Si", "Si", "Sn", "Sn", "Si", "Si", "Ge", "Ge", "Si", "Si", "Si", "Si", "Sn", "Ge", "Ge", "Ge", "Ge", "Ge", "Si", "Si", "Si", "Si", "Si", "Si", "Ge", "Si", "Ge", "Si", "Si", "Ge", "Si", "Ge", "Ge", "Ge", "Ge", "Ge", "Si", "Si", "Ge", "Ge", "Ge", "Si", "Si", "Ge", "Si", "Ge", "Ge", "Ge", "Ge", "Ge", "Si", "Si", "Si", "Si", "Si", "Si", "Ge", "Si", "Ge", "Si", "Si", "Ge", "Si", "Ge", "Ge", "Ge", "Ge", "Ge", "Si", "Si", "Ge", "Ge", "Ge", "Si", "Si", "Ge", "Si"], "positions_A": [[0.005, 0.017, 1.0], [0.021, 1.426, 2.98], [1.918, 2.805, 2.954], [1.914, 4.127, 0.999], [0.141, 0.099, 4.94], [0.137, 1.336, 6.925], [1.839, 2.876, 6.948], [1.918, 4.137, 4.944], [0.039, 5.516, 1.02], [0.057, 6.813, 2.961], [1.89, 8.209, 3.001], [1.939, 9.513, 1.022], [0.014, 5.537, 4.929], [0.012, 6.819, 6.955], [1.937, 8.203, 6.913], [1.906, 9.544, 4.924], [3.892, 10.849, 1.101], [3.863, 1.4, 2.947], [5.842, 2.786, 2.979], [5.834, 4.23, 1.119], [3.745, 10.932, 4.827], [3.757, 1.282, 6.951], [5.919, 2.858, 6.928], [5.829, 4.236, 4.824], [3.836, 5.474, 0.988], [3.813, 6.825, 2.966], [5.863, 8.126, 2.869], [5.831, 9.555, 0.986], [3.858, 5.495, 4.964], [3.862, 6.812, 6.952], [5.816, 8.129, 7.052], [5.854, 9.585, 4.973], [0.005, 0.017, 8.928], [0.021, 1.426, 10.908], [1.918, 2.805, 10.882], [1.914, 4.127, 8.926], [0.141, 0.099, 12.867], [0.137, 1.336, 14.853], [1.839, 2.876, 14.876], [1.918, 4.137, 12.872], [0.039, 5.516, 8.948], [0.057, 6.813, 10.889], [1.89, 8.209, 10.929], [1.939, 9.513, 8.95], [0.014, 5.537, 12.857], [0.012, 6.819, 14.883], [1.937, 8.203, 14.841], [1.906, 9.544, 12.852], [3.892, 10.849, 9.029], [3.863, 1.4, 10.874], [5.842, 2.786, 10.907], [5.834, 4.23, 9.047], [3.745, 10.932, 12.755], [3.757, 1.282, 14.879], [5.919, 2.858, 14.856], [5.829, 4.236, 12.752], [3.836, 5.474, 8.916], [3.813, 6.825, 10.894], [5.863, 8.126, 10.797], [5.831, 9.555, 8.914], [3.858, 5.495, 12.892], [3.862, 6.812, 14.88], [5.816, 8.129, 14.98], [5.854, 9.585, 12.901], [0.014, 0.028, 16.804], [0.004, 1.371, 18.821], [1.968, 2.772, 18.837], [1.938, 4.13, 16.813], [0.012, 10.943, 20.808], [0.029, 1.394, 22.724], [1.912, 2.77, 22.712], [1.938, 4.13, 20.799], [0.012, 5.522, 16.864], [0.03, 6.826, 18.822], [1.913, 8.211, 18.836], [1.94, 9.54, 16.839], [0.01, 5.471, 20.751], [0.025, 6.831, 22.728], [1.966, 8.211, 22.713], [1.94, 9.543, 20.774], [3.867, 0.029, 16.865], [3.874, 1.373, 18.822], [5.788, 2.772, 18.837], [5.818, 4.164, 16.839], [3.869, 10.943, 20.747], [3.851, 1.393, 22.725], [5.849, 2.772, 22.712], [5.818, 4.161, 20.775], [3.867, 5.522, 16.809], [3.85, 6.825, 18.821], [5.849, 8.211, 18.837], [5.819, 9.591, 16.835], [3.868, 5.471, 20.806], [3.853, 6.831, 22.728], [5.788, 8.212, 22.711], [5.819, 9.589, 20.778], [0.014, 0.028, 24.673], [0.004, 1.371, 26.691], [1.968, 2.772, 26.707], [1.938, 4.13, 24.682], [0.012, 10.943, 28.678], [0.029, 1.394, 30.594], [1.912, 2.77, 30.581], [1.938, 4.13, 28.668], [0.012, 5.522, 24.733], [0.03, 6.826, 26.691], [1.913, 8.211, 26.706], [1.94, 9.54, 24.709], [0.01, 5.471, 28.621], [0.025, 6.831, 30.598], [1.966, 8.211, 30.582], [1.94, 9.543, 28.644], [3.867, 0.029, 24.735], [3.874, 1.373, 26.692], [5.788, 2.772, 26.707], [5.818, 4.164, 24.709], [3.869, 10.943, 28.617], [3.851, 1.393, 30.595], [5.849, 2.772, 30.581], [5.818, 4.161, 28.645], [3.867, 5.522, 24.679], [3.85, 6.825, 26.691], [5.849, 8.211, 26.707], [5.819, 9.591, 24.705], [3.868, 5.471, 28.676], [3.853, 6.831, 30.597], [5.788, 8.212, 30.581], [5.819, 9.589, 28.647]]}, "superlattice_after_relaxing": {"cell_A": [[7.758, 0.0, 0.0], [0.0, 10.972, 0.0], [0.0, 0.0, 31.595]], "symbols": ["Ge", "Si", "Si", "Si", "Si", "Si", "Si", "Si", "Si", "Si", "Si", "Ge", "Si", "Si", "Si", "Si", "Si", "Ge", "Si", "Si", "Si", "Sn", "Sn", "Si", "Si", "Ge", "Ge", "Si", "Si", "Si", "Si", "Sn", "Ge", "Si", "Si", "Si", "Si", "Si", "Si", "Si", "Si", "Si", "Si", "Ge", "Si", "Si", "Si", "Si", "Si", "Ge", "Si", "Si", "Si", "Sn", "Sn", "Si", "Si", "Ge", "Ge", "Si", "Si", "Si", "Si", "Sn", "Ge", "Ge", "Ge", "Ge", "Ge", "Si", "Si", "Si", "Si", "Si", "Si", "Ge", "Si", "Ge", "Si", "Si", "Ge", "Si", "Ge", "Ge", "Ge", "Ge", "Ge", "Si", "Si", "Ge", "Ge", "Ge", "Si", "Si", "Ge", "Si", "Ge", "Ge", "Ge", "Ge", "Ge", "Si", "Si", "Si", "Si", "Si", "Si", "Ge", "Si", "Ge", "Si", "Si", "Ge", "Si", "Ge", "Ge", "Ge", "Ge", "Ge", "Si", "Si", "Ge", "Ge", "Ge", "Si", "Si", "Ge", "Si"], "positions_A": [[-0.019, 0.058, 1.026], [0.023, 1.443, 3.001], [1.916, 2.825, 2.962], [1.933, 4.093, 0.981], [0.148, 0.091, 4.929], [0.141, 1.34, 6.9], [1.838, 2.887, 6.917], [1.911, 4.167, 4.928], [0.017, 5.441, 0.999], [0.05, 6.817, 2.895], [1.897, 8.224, 2.929], [1.956, 9.601, 0.984], [0.013, 5.575, 4.894], [0.01, 6.832, 6.93], [1.938, 8.206, 6.884], [1.903, 9.525, 4.884], [3.892, 10.988, 0.99], [3.854, 1.422, 2.922], [5.838, 2.788, 2.953], [5.823, 4.122, 1.013], [3.74, 10.917, 4.775], [3.755, 1.287, 6.893], [5.922, 2.865, 6.869], [5.833, 4.267, 4.775], [3.859, 5.439, 0.973], [3.816, 6.82, 2.931], [5.849, 8.141, 2.807], [5.799, 9.636, 0.966], [3.857, 5.515, 4.942], [3.864, 6.822, 6.93], [5.816, 8.139, 7.024], [5.857, 9.58, 4.933], [0.005, 0.023, 8.898], [0.021, 1.432, 10.868], [1.919, 2.805, 10.84], [1.917, 4.134, 8.893], [0.149, 0.106, 12.821], [0.158, 1.333, 14.805], [1.833, 2.899, 14.819], [1.914, 4.141, 12.817], [0.037, 5.519, 8.916], [0.054, 6.823, 10.855], [1.894, 8.21, 10.894], [1.943, 9.523, 8.917], [0.015, 5.538, 12.818], [0.021, 6.82, 14.843], [1.939, 8.205, 14.801], [1.907, 9.55, 12.815], [3.892, 10.865, 8.986], [3.866, 1.403, 10.843], [5.843, 2.791, 10.865], [5.835, 4.228, 9.0], [3.743, 10.94, 12.734], [3.744, 1.306, 14.853], [5.932, 2.843, 14.814], [5.835, 4.234, 12.715], [3.84, 5.477, 8.885], [3.819, 6.827, 10.863], [5.862, 8.142, 10.773], [5.828, 9.567, 8.883], [3.859, 5.486, 12.854], [3.857, 6.819, 14.827], [5.819, 8.101, 14.934], [5.857, 9.6, 12.885], [0.04, -0.015, 16.78], [0.0, 1.352, 18.803], [1.968, 2.752, 18.832], [1.918, 4.166, 16.836], [0.009, 10.949, 20.823], [0.029, 1.39, 22.751], [1.914, 2.763, 22.745], [1.944, 4.102, 20.815], [0.031, 5.598, 16.882], [0.037, 6.821, 18.883], [1.904, 8.194, 18.904], [1.924, 9.451, 16.876], [0.011, 5.436, 20.782], [0.028, 6.818, 22.75], [1.966, 8.206, 22.739], [1.943, 9.556, 20.812], [3.865, -0.108, 16.98], [3.88, 1.351, 18.85], [5.79, 2.769, 18.863], [5.83, 4.269, 16.943], [3.872, 10.955, 20.797], [3.851, 1.389, 22.777], [5.848, 2.765, 22.762], [5.816, 4.135, 20.819], [3.842, 5.555, 16.823], [3.846, 6.831, 18.854], [5.863, 8.2, 18.895], [5.853, 9.512, 16.854], [3.869, 5.452, 20.825], [3.851, 6.819, 22.748], [5.788, 8.202, 22.739], [5.818, 9.593, 20.816], [0.015, 0.023, 24.704], [0.004, 1.365, 26.732], [1.967, 2.774, 26.753], [1.937, 4.125, 24.717], [0.009, 10.935, 28.726], [0.017, 1.395, 30.643], [1.916, 2.754, 30.642], [1.94, 4.128, 28.726], [0.013, 5.519, 24.763], [0.033, 6.815, 26.723], [1.909, 8.206, 26.738], [1.938, 9.529, 24.74], [0.008, 5.471, 28.658], [0.014, 6.831, 30.637], [1.964, 8.205, 30.623], [1.939, 9.53, 28.679], [3.865, 0.018, 24.777], [3.87, 1.37, 26.729], [5.787, 2.769, 26.752], [5.818, 4.163, 24.752], [3.868, 10.934, 28.642], [3.859, 1.37, 30.628], [5.842, 2.782, 30.628], [5.814, 4.164, 28.687], [3.864, 5.518, 24.708], [3.845, 6.821, 26.721], [5.851, 8.2, 26.734], [5.82, 9.581, 24.736], [3.867, 5.478, 28.714], [3.857, 6.822, 30.651], [5.783, 8.24, 30.628], [5.817, 9.578, 28.669]]}, "run_times": ["r²SCAN+rVV10 relaxation of a strained layer in VASP, 2 runs (32 atoms): 1,439 s each on 16 vCPUs (AMD EPYC).", "r²SCAN and HSE06 levels of a strained layer in VASP, 2 runs (32 atoms): 1,104 to 1,455 s each on 16 vCPUs (AMD EPYC, Intel Xeon).", "r²SCAN levels of a strained layer, without and with spin–orbit coupling, in VASP, 2 runs (32 atoms): 337 to 527 s each on 16 vCPUs (AMD EPYC, Intel Xeon).", "r²SCAN relaxation of the superlattice in VASP (128 atoms): 1,449 s on 60 vCPUs (AMD EPYC)."]}